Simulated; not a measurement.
{"formula": "AmTi2O6", "space_group": "C2/m", "property": "orbital make-up of the electronic states", "method": {"name": "r²SCAN, with Löwdin's projections of the states", "program": "our DFT code", "known_error": "In our tests on 61 crystals, our DFT code and VASP agreed within 0.05 eV on a centre and 1 point on a share nine times in ten, but another choice of orbitals often changes a share by 10 to 60% of itself, and typically moves a centre by 0.1 eV, or by 0.3 for an early metal's d and 0.7 for a metal's p."}, "notes": ["Our DFT code projects the states on free atoms' orbitals, made orthogonal by Löwdin's method, and our own script averages over energy, so counts and shares are approximate.", "A shell's centre is the mean energy of the middle 80% of its filled states, over all its element's atoms, and its marks are the means around their 10% and 90% points. Its count includes its share of the bonds, so a formally empty shell has one too.", "What a shell has below the lowest energy that is counted, as in the 2s bands of N, O and F, is left out, so its count can be short.", "Energies are from the valence-band top, and states are counted down to −12 eV. A shell may have gaps between its marks, so its centre is a mean and needn't be a level. Weight in a distant band can pull a mark far out, and the centre too.", "In reality the 5f states of Am are much changed by spin–orbit coupling and by correlation, which are left out, so their figures are only a rough guide.", "The shares of the highest filled and the lowest empty state are means over any states that are degenerate with them. Those within 0.3 eV can differ, since a flatter band nearby can outweigh that state.", "The rest of the states lies in shells that aren't named, such as most elements' outer s, or in no orbital, as between the atoms. Most metals' empty p shells aren't projected on, so their neighbours' counts and shares take in part of that weight.", "The d shell of Am is wide enough to take in part of the neighbours' states, so its weight in the filled states can be too high.", "The remaining notes are on the crystal's structure and ground state.", "Nearly all the compounds of Am from which the hull is built are copies of like elements' compounds, so a missing competing phase is likelier than usual.", "A partly filled 5f shell has several states in r²SCAN, and a calculation can end in one that is up to 0.1 eV per atom above the lowest, with another gap and another ranking of the magnetic orders. In our tests against measurement, r²SCAN bound trivalent americium too weakly, by about 0.8 eV for each Am atom, and tetravalent by 0.4. So it can make americium divalent where it really isn't.", "r²SCAN puts the filled 5f levels of americium too high and the empty ones too low, so the real gap may be much wider than r²SCAN's, as it was by 1.5 to 2 eV in our tests of three dioxides.", "r²SCAN can choose the wrong magnetic order, or give one to a crystal that really has none."], "caution": "The crystal's structure or ground state is in some doubt; see the notes after the results.", "values": {"filled_shells": {"Am 6d": {"electrons_per_atom": 1.2, "centre_eV": -3.77, "lower_mark_eV": -4.8, "upper_mark_eV": -1.9}, "Am 5f": {"electrons_per_atom": 5.9, "centre_eV": -1.1, "lower_mark_eV": -3.0, "upper_mark_eV": -0.3}, "Ti 3d": {"electrons_per_atom": 1.9, "centre_eV": -3.79, "lower_mark_eV": -5.0, "upper_mark_eV": -1.9}, "O 2p": {"electrons_per_atom": 4.8, "centre_eV": -2.92, "lower_mark_eV": -4.7, "upper_mark_eV": -1.3}}, "shares_within_0.3_eV_of_the_valence_band_top_percent": {"Am 5f": 57, "O 2p": 35, "Ti 3d": 5, "the rest": 3}, "shares_within_0.3_eV_of_the_conduction_band_bottom_percent": {"Am 5f": 72, "O 2p": 18, "Ti 3d": 6, "the rest": 4}, "shares_of_the_highest_filled_state_percent": {"Am 5f": 53, "O 2p": 42, "Ti 3d": 2, "the rest": 3}, "shares_of_the_lowest_empty_state_percent": {"Am 5f": 74, "O 2p": 13, "Ti 3d": 9, "the rest": 4}}, "structure": {"cell": {"a": 9.801, "b": 3.774, "c": 6.794, "beta": 118.65}, "sites": [["Am", "2a", 0, 0, 0], ["Ti", "4i", 0.18, 0, 0.615], ["O", "4i", 0.0229, 0, 0.6948], ["O", "4i", 0.2794, 0, 0.4028], ["O", "4i", 0.3504, 0, 0.8999]], "relaxed_in": "r²SCAN", "starting_structure": "a guess, made by putting other elements into another crystal's structure, with its cell estimated from like compounds, by learned potentials and a fit to DFT's volumes"}, "ground_state": {"method": "r²SCAN", "program": "our DFT code", "energy_above_hull_meV_per_atom": 1, "magnetic_order": "antiferromagnetic"}, "notes_on_the_results": {"notes": ["The remaining notes are on the crystal's structure and ground state.", "The ground state's moments on americium are the spins alone, without the orbital moments that spin–orbit coupling brings. The real moments on americium, and their order, may be quite different, or they may vanish."]}, "run_times": {"this_property": ["Our DFT code, r²SCAN single point with density of states (18 atoms, 100 k-points, 990-point k-mesh for the density of states, spin-polarised): 1.7 min on 16 vCPUs (Intel Xeon)."]}}